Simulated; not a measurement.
{"formula": "CoFe2O4", "space_group": "Imma", "property": "the elastic constants, and the bulk, shear and Young's moduli", "method": {"name": "small strains, starting from the crystal as relaxed in PBE+U (U = 3.32 eV on Co and 3.5 eV on Fe)", "program": "our DFT code", "run_in": "PBE+U", "as_run": ["Our DFT code strained the relaxed crystal, in PBE+U."], "by_quantity": ["elastic constant C₁₁, elastic constant C₁₂, elastic constant C₁₃, elastic constant C₃₃, elastic constant C₄₄, elastic constant C₆₆: PBE+U; in the model cell's axes, which needn't be the real crystal's"], "in_general": "The cell is strained slightly along each independent direction, its atoms are relaxed, and the elastic constants are read from the stresses, in the ground state's own method and magnetic order. The moduli are Hill's means for a dense polycrystal at 0 K. They say how a perfect crystal gives at first, and nothing of when it yields or breaks. Our DFT code, VASP or ABINIT gives the forces and stresses, and our own scripts fit the constants to them. Outside our DFT code they also relax the atoms, and they correct VASP's stress for its cutoff.", "caveats": ["The real crystal is a cubic spinel that is mostly inverse, with Co and Fe mixed on the octahedral sites. This is an ordered model of the wholly inverse one, in Imma, whose a and b axes lie at 45° to the cube's."]}, "notes": ["Our DFT code strained the relaxed crystal, in PBE+U."], "values": {"bulk_modulus_in_GPa": 170, "shear_modulus_in_GPa": 64, "Young's_modulus_in_GPa": 171}, "structure": {"cell": {"a": 6.011, "b": 5.962, "c": 8.512}, "sites": [["Co", "4a", 0, 0, 0], ["Fe", "4c", 0.25, 0.25, 0.25], ["Fe", "4e", 0, 0.25, 0.6195], ["O", "8h", 0, 0.0143, 0.2506], ["O", "8i", 0.2435, 0.25, 0.011]], "relaxed_in": "PBE+U (U = 3.32 eV on Co and 3.5 eV on Fe)", "starting_structure": "a guess, made by putting its elements into the structure of NiFe2O4 from the Materials Project"}, "notes_on_the_results": {"notes": ["Elastic constants in GPa (atoms relaxed under strains of about 1%, x along a and y in the plane of a and b): C₁₁ = 273, C₁₂ = 107, C₁₃ = 134, C₂₂ = 265, C₂₃ = 136, C₃₃ = 235, C₄₄ = 72.0, C₅₅ = 74.1, C₆₆ = 49.5.", "A polycrystal, by Hill's mean: bulk modulus 170 GPa, shear modulus 64.2 GPa, Young's modulus 171 GPa, Poisson's ratio 0.33."]}, "run_times": {"this_calculation": ["Our DFT code, PBE+U relaxation in a fixed cell for the elastic constants, 7 runs (14 atoms, 5×5×5 k-mesh, spin-polarised): from 12 s to 36 s (both of those: 4 steps) on 16 vCPUs (AMD EPYC), summing to 2.9 min."]}}